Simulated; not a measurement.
{"defect": "a vacancy of O", "passivant": "2 F", "place": "6.7 Å into the amorphous In₃GaZn₂O₈ from interface 2, amorphous In₃GaZn₂O₈ over amorphous Al₂O₃", "stack": "amorphous Al₂O₃ on amorphous In₃GaZn₂O₈", "series": ["the passivants of one O vacancy (at O75, a vacancy of O) in a stack of amorphous Al₂O₃ on amorphous In₃GaZn₂O₈, by the passivant", "2 F at the O vacancy of amorphous In₃GaZn₂O₈ in a stack of amorphous Al₂O₃ on amorphous In₃GaZn₂O₈, by its depth at interface 1, amorphous In₃GaZn₂O₈ under amorphous Al₂O₃", "2 F, at the vacancy that O75 leaves in a stack of amorphous Al₂O₃ on amorphous InGa₃Zn₂O₈, and in stacks made from the same glass, by the channel's share of In among In and Ga"], "model": "The clean cell has 270 atoms and is 11.0 × 11.0 Å in the plane. It repeats 15 Å of amorphous In₃GaZn₂O₈ and 12 Å of amorphous Al₂O₃, with no vacuum. The periodic stack has 15 Å of amorphous In₃GaZn₂O₈ and 12 Å of amorphous Al₂O₃, with two abrupt interfaces and no hydrogen. Both glasses were melted and quenched together, with walls to keep their cations from mixing, on the learned potential NEP89, and then annealed on the learned potential PET-MAD, while a restraint kept the layers from polarising along the normal. This one was chosen from 8 that r²SCAN relaxed, by their energies, gaps, built-in fields and odd coordinations. It was quenched as InGaZnO₄, and In then replaced half of the Ga, evenly in depth and on the sites with more neighbours. r²SCAN aged it by keeping whichever of 882 local disturbances lowered it, and relaxed its atoms and its period at a fixed area. The glass rearranged on that replacement, with atoms moving by up to 2.1 Å, so a site may have other neighbours than in the InGaZnO₄ stack. It is one model of many possible local structures.", "method": "Plane-wave PAW DFT in our DFT code, with waves that fade out about a cutoff of 510 eV and end at 561, the one k-point (¼, ¼, ¼) and 0.01 eV of Gaussian smearing. The meta-GGA r²SCAN and the screened hybrid HSE06 each relaxed all the atoms, at a fixed lattice. The learned potential PET-MAD, which knows no charge, relaxed 46 starts of the bare defect and 104 with the passivant, and proposed their forms. Rough neutral single points, and then the relaxed states' orbitals, suggested which charges could be stable with the Fermi level between about -0.1 and 2.5 eV on HSE06's scale below. No charge past ±4 was tried, nor past ±2 in a cell that differs from the clean one only by an O atom or an added H. r²SCAN relaxed the likeliest forms, and any that were built by rule, with the charge +2, +1 or 0 when bare and +2, +1 or 0 with the passivant. In each charge that the bare defect or the passivated one held, it also relaxed any new form among the lowest two that another learned potential found from those forms and 32 or more distortions. For the bare and the passivated defect that search had two rounds, whose starts and forms are counted together, repeats included. The second had more and other distortions, and handed up to twice as many forms to r²SCAN. HSE06 relaxed the lowest of them, and further starts. Each charge's lowest state was then solved again with a free spin and a search for lower electronic states. A charge counts only if it stays at the defect, and its periodic images are removed by this study's own solution of Komsa and Pasquarello's model for layered dielectrics. The single points are only of the charges that HSE06 holds. So small a cell can't show a shallow level. A layer's band edges are calculated apart, in the same functional on a k-mesh, and lined up by the potential at its inner atoms. They are the bulk material's, and lack a thin layer's confinement, though a monolayer's are those of the lone sheet. A crystal's have r²SCAN's shift from spin–orbit coupling, which nothing else has, and a glass's lie in the tails of its bands. No energy has vibrations or temperature.", "known_errors": "Against 10 measured activation energies of H₂'s reaction with dangling bonds and of the H's loss, with zero-point terms, HSE06 was 0.35 eV off on average (16% of their size). That missed our marks, but beat predicting no change between like cases. The others' mean misses were: HISS 0.36 eV (17%), r²SCAN 0.39 eV (18%). At the Si and Ge of a channel, its barriers counted from H₂ in the gas were on average 0.33 eV too low (21%), and its energies to free an H atom 0.48 eV too high (18%). Some of the measured barriers count from H₂ dissolved in the oxide, which could move that first error by 0.1 eV (6%) either way. Those are all in Si, SiGe, SiC or SiO₂, and no other material's, passivant's or step's energy was checked. r²SCAN's anharmonic X–H stretches were on average 2.6% from 12 measured ones, some of them on free surfaces. That failed our check, as it did no better between like cases than predicting no change. Against 10 measured levels of dangling bonds at Si and SiC under SiO₂, HSE06 was 0.58 eV off on average (28% of the gap). That failed our check, as it did no better between like cases than predicting no change. On Si its +1/0 levels were on average 0.31 eV too low (28%), and its 0/−1 levels 0.13 eV too high (12%). On SiC those of a C adatom over a second-layer C, which may not be the measured centre, were 2.01 eV too high (62%). Against 46 measured levels of main-group defects in bulk crystals, placed in the middle of such stacks' channels, HSE06 gave a value for 43, and was 0.13 eV off on average (7% of the gap). That missed our marks, but beat predicting no change between like cases. Against 24 measured levels of transition metals placed likewise, HSE06 was 0.18 eV off on average (13% of the gap). That passed our check. Against 9 measured levels in insulators, which are less surely assigned, HSE06 gave a value for 7, and was 0.54 eV off on average (8% of the insulator's calculated gap), mostly too low. That missed our marks, but beat predicting no change between like cases. Against 36 measured valence offsets at insulators, HSE06 was 0.73 eV off on average (36% of their size), mostly too low. That missed our marks, but beat predicting no change between like cases. HSE06's isotropic hyperfine couplings were a median of 22% from 9 measured ones. That missed our marks, but beat predicting no change between like cases. A 4×4 k-mesh moved r²SCAN's formation energies of seven defects by up to 0.03 eV (about 1%) in a stack on Si that is 12 Å wide, and a Si vacancy's by 0.18 eV (about 5%) in one of 11 Å. The search for forms had one round unless the method says two, and it can miss a lower one, above all in a glass. After one round, a harder search put some charge over 0.1 eV lower in r²SCAN in 18 of 70 random defects, by 0.55 eV on average (19% of those formation energies) and up to 1.3. After two, a third round did so in 8 of 50 others, by 0.47 eV on average (23% of those formation energies) and up to 1.0. A state with fewer than two unpaired electrons had our DFT code's light search for lower electronic states, and its standard one lowered none of 180 such states. In 139 defects, VASP's r²SCAN levels on the same structures differed by 0.02 eV on average (0.8% of the first layer's HSE06 gap). In 73 cases drawn at random, a wider search from another seed found a passivated form over 0.1 eV lower in r²SCAN for 21, by up to 3.44 eV (74% of its binding energy). In 69 cases, VASP's r²SCAN binding energy on the same structures differed by 0.03 eV on average (0.5%).", "notes": ["The lone interstitial: In HSE06's charge −1 it brings the new bonds In30–F271, Zn54–F271 and O134–Al171.", "Where a charge has rebonded, that goes into its binding and reaction energies too.", "Bare: In HSE06's charge +2 every held start rebonded, so that the defect left the site at which it was made, or spread into the glass. A level to a charge that stayed includes that rearrangement, which needn't be undone when the carrier returns.", "Bare: In charge +2 the atoms ended in different forms in HSE06 and r²SCAN, so part of their difference is one of structure.", "Bare: No vacancy was annealed. An ionic glass can close up around an ionised one, so charge +2 may reach lower forms, which would raise its levels. In two bulk cells of amorphous IGZO, anneals gained 0.5 to 0.9 eV, though much of that may have been the glass's own ageing.", "Bare: A level within about 1 eV of an edge of amorphous In₃GaZn₂O₈ may be that of a carrier which the glass traps by itself, beside the defect.", "Bare: At a level outside the gap of amorphous In₃GaZn₂O₈, one of the two charges would in time give its carrier to those bands. It stays at the defect here, since this thin cell's gap is wider or its own atoms hold it.", "With the passivant: None of the other charges that were tried gave HSE06 a deep level in that range. This cell can't show a shallow level.", "With the passivant: In charge 0 it lies 6.6 Å into the amorphous In₃GaZn₂O₈ from interface 1, amorphous In₃GaZn₂O₈ under amorphous Al₂O₃.", "Bare: In HSE06's charge +2 the atoms that have moved or rebonded reach nearly or right across the cell, so that form may need its own periodic images. "], "conventions": "Edges, levels and orbitals count from each functional's own valence edge of amorphous In₃GaZn₂O₈, where that layer comes nearest to the bare defect, though a lone interstitial inside that layer counts from the edge at its own place. A built-in field makes that edge vary with depth, which moves any energy that changes the charge. A binding energy is what it takes to remove the passivant, and a reaction energy is negative where passivation gives energy off. An energy at an edge or at mid-gap has the Fermi level there in amorphous In₃GaZn₂O₈, and each defect in its lowest held charge. Atoms keep their numbers in the clean stack, added ones follow those, and z runs across the layers. Each near atom is at its periodic image nearest the defect, so a bond may cross the cell's edge. An IAO charge is an atom's charge in our DFT code's intrinsic atomic orbitals.", "band_edges_eV": {"HSE06": {"amorphous In₃GaZn₂O₈": {"valence": 0.0, "conduction": 2.26}, "amorphous Al₂O₃": {"valence": -0.46, "conduction": 4.98}}, "HISS": {"amorphous In₃GaZn₂O₈": {"valence": 0.0, "conduction": 3.19}, "amorphous Al₂O₃": {"valence": -0.56, "conduction": 5.95}}, "TASK": {"amorphous In₃GaZn₂O₈": {"valence": 0.0, "conduction": 2.07}, "amorphous Al₂O₃": {"valence": -0.59, "conduction": 5.53}}, "r²SCAN": {"amorphous In₃GaZn₂O₈": {"valence": 0.0, "conduction": 1.18}, "amorphous Al₂O₃": {"valence": -0.48, "conduction": 3.89}}}, "binding_energy_eV": {"against 2 free F atoms": {"with both in charge 0": {"HSE06": 8.49, "HISS": 9.18, "r²SCAN": 8.94}, "at the valence edge": {"HSE06": 2.76, "HISS": 2.09, "r²SCAN": 5.06}, "at mid-gap": {"HSE06": 5.02, "HISS": 5.27, "r²SCAN": 6.24}, "at the conduction edge": {"HSE06": 7.29, "HISS": 8.46, "r²SCAN": 7.42}}, "against 2 separate atoms of interstitial F, as found at one place 5.9 Å into the amorphous In₃GaZn₂O₈": {"at the valence edge, where HSE06 gives that the charge −1": {"HSE06": -0.03, "r²SCAN": -0.25}, "at mid-gap, where HSE06 gives that the charge −1": {"HSE06": -0.03, "r²SCAN": -0.25}, "at the conduction edge, where HSE06 gives that the charge −1": {"HSE06": -0.03, "r²SCAN": -0.25}}}, "reaction_energy_at_mid-gap_eV": {"exchanging atoms with F₂ molecules": {"HSE06": -3.47, "HISS": -3.98, "r²SCAN": -4.53}, "from 2 HF, giving off H₂": {"HSE06": 2.34, "HISS": 2.1, "r²SCAN": 1.1}}, "effect on the gap of amorphous In₃GaZn₂O₈": {"bare, it has the charge +2 across the gap, as a fixed charge or an ionised donor; with the passivant, it is neutral across the gap": ["HSE06", "HISS", "r²SCAN"]}, "lowest_held_charges_as_the_Fermi_level_rises_through_that_gap": {"bare": {"HSE06": ["+2"], "HISS": ["+2"], "TASK": ["+2", "0"], "r²SCAN": ["+2"]}, "passivated": {"HSE06": ["0"], "HISS": ["0"], "r²SCAN": ["0"]}}, "charge_transition_levels_eV": {"bare": {"+2/0": {"HSE06": 2.86, "HISS": 3.55, "TASK": 1.9, "r²SCAN": 1.94}}, "passivated": "No deep level was found."}, "agreement_of_the_functionals": {"spread_of_the_binding_energy_at_mid-gap": "1.22 eV, or 24% of HSE06's binding energy", "all_give_the_reaction_with_the_elements_one_sign": true, "all_give_one_effect_on_the_gap": true}, "bare_at_mid-gap_in_HSE06": [{"charge": "+2", "net_spin_moment_mu_B": 0, "atoms": [{"atom": "In17", "bonds_angstrom": {"O243": 2.055, "O238": 2.096, "O64": 2.102, "O131": 2.111, "O95": 2.126}, "iao_charge": 1.13, "iao_charge_in_the_clean_stack": 1.14}, {"atom": "In36", "bonds_angstrom": {"O245": 2.061, "O206": 2.108, "O70": 2.198, "O243": 2.296, "O224": 2.302, "O261": 2.39}, "iao_charge": 1.18, "iao_charge_in_the_clean_stack": 1.15}, {"atom": "In37", "bonds_angstrom": {"O203": 2.049, "O261": 2.079, "O242": 2.119, "O100": 2.125, "O68": 2.248}, "iao_charge": 1.19, "iao_charge_in_the_clean_stack": 1.18}, {"atom": "In33", "bonds_angstrom": {"O242": 2.128, "O247": 2.157, "O243": 2.18, "O237": 2.185, "O127": 2.222, "O206": 2.461}, "iao_charge": 1.15, "iao_charge_in_the_clean_stack": 1.14}, {"atom": "In21", "bonds_angstrom": {"O203": 2.098, "O110": 2.122, "O67": 2.126, "O237": 2.127, "O265": 2.243}, "iao_charge": 1.21, "iao_charge_in_the_clean_stack": 1.2}, {"atom": "O72", "bonds_angstrom": {"Ga1": 1.851, "Ga2": 1.87, "In39": 2.268}, "bond_angles_degrees": [95.1, 110.9, 112.4], "iao_charge": -0.81, "iao_charge_in_the_clean_stack": -0.79}, {"atom": "In24", "bonds_angstrom": {"O195": 2.091, "O263": 2.121, "O132": 2.158, "O91": 2.235, "O110": 2.43}, "iao_charge": 1.2, "iao_charge_in_the_clean_stack": 1.16}, {"atom": "O248", "bonds_angstrom": {"Ga1": 1.864, "Zn54": 1.897, "Zn41": 1.933}, "bond_angles_degrees": [94.4, 120.9, 121.0], "iao_charge": -1.13, "iao_charge_in_the_clean_stack": -1.04}], "distances_across_the_defect_angstrom": {"In36–In33": 3.31, "In17–In36": 3.64, "In37–In33": 3.79, "In36–In37": 3.83, "In17–In33": 3.89, "In17–In37": 4.11}, "new_bonds_angstrom": {"Ga16–O198": 2.18, "In23–O127": 2.33, "In24–O110": 2.43, "In26–O214": 2.3, "In31–O106": 2.31, "In33–O206": 2.46, "In33–O242": 2.13, "In34–O256": 2.27, "In36–O243": 2.3, "In37–O68": 2.25, "In39–O72": 2.27, "Zn43–O129": 2.12, "Zn48–O67": 2.03, "O134–Al171": 2.07}, "broken_bonds_angstrom": {"In21–O72": 3.38, "In24–O248": 3.56, "In26–O198": 3.39, "In31–O206": 3.6, "In33–O67": 3.74, "In34–O243": 4.59, "Zn41–O132": 2.67, "Zn43–O70": 2.8, "Zn48–O76": 2.62, "Zn58–O256": 2.51, "O134–Al179": 2.52}, "largest_move_of_a_host_atom_angstrom": {"within 5 Å": 1.84, "beyond": 0.81}, "included_correction_for_periodic_images_eV": 0.14}], "passivated_in_HSE06": [{"charge": "0", "net_spin_moment_mu_B": 0, "atoms": [{"atom": "F271", "bonds_angstrom": {"In17": 2.197, "In36": 2.238, "In37": 2.27}, "bond_angles_degrees": [99.1, 120.1, 132.4], "iao_charge": -0.5}, {"atom": "F272", "bonds_angstrom": {"Zn43": 2.07, "In36": 2.151}, "bond_angles_degrees": [86.3], "iao_charge": -0.63}, {"atom": "In17", "bonds_angstrom": {"O243": 2.08, "O95": 2.116, "O131": 2.122, "O238": 2.163, "F271": 2.197, "O64": 2.254}, "iao_charge": 1.16, "iao_charge_in_the_clean_stack": 1.14}, {"atom": "In36", "bonds_angstrom": {"O206": 2.075, "O245": 2.083, "O70": 2.144, "F272": 2.151, "O261": 2.186, "F271": 2.238}, "iao_charge": 1.22, "iao_charge_in_the_clean_stack": 1.15}, {"atom": "In37", "bonds_angstrom": {"O203": 2.064, "O242": 2.117, "O261": 2.123, "O100": 2.139, "F271": 2.27, "O68": 2.31}, "iao_charge": 1.19, "iao_charge_in_the_clean_stack": 1.18}, {"atom": "In33", "bonds_angstrom": {"O247": 2.166, "O243": 2.193, "O237": 2.206, "O242": 2.251, "O127": 2.348, "O206": 2.352}, "iao_charge": 1.16, "iao_charge_in_the_clean_stack": 1.14}, {"atom": "In21", "bonds_angstrom": {"O110": 2.06, "O203": 2.143, "O237": 2.146, "O67": 2.178, "O265": 2.207}, "iao_charge": 1.21, "iao_charge_in_the_clean_stack": 1.2}, {"atom": "O72", "bonds_angstrom": {"Ga1": 1.842, "Ga2": 1.865, "In39": 2.301}, "bond_angles_degrees": [91.8, 109.2, 115.8], "iao_charge": -0.81, "iao_charge_in_the_clean_stack": -0.79}], "distances_across_the_defect_angstrom": {"In36–In37": 3.43, "In36–In33": 3.44, "In17–In33": 3.63, "In37–In33": 3.74, "In17–In36": 3.84, "In17–In37": 4.09}, "new_bonds_angstrom": {"Ga11–O264": 2.03, "Ga16–O198": 2.17, "In17–F271": 2.2, "In23–O127": 2.35, "In26–O214": 2.34, "In31–O106": 2.33, "In33–O206": 2.35, "In33–O242": 2.25, "In34–O256": 2.37, "In36–F271": 2.24, "In36–F272": 2.15, "In37–O68": 2.31, "In37–F271": 2.27, "In38–O224": 2.11, "Zn43–F272": 2.07, "Zn44–O104": 2.11, "Zn48–O67": 2.06, "O134–Al171": 2.0}, "broken_bonds_angstrom": {"In21–O72": 3.12, "In26–O198": 3.36, "In31–O206": 3.73, "In33–O67": 3.65, "In34–O243": 3.54, "In36–O224": 3.82, "Zn43–O70": 2.59, "Zn44–O264": 2.87, "Zn48–O76": 2.71, "O134–Al179": 2.64}, "largest_move_of_a_host_atom_angstrom": {"within 5 Å": 1.13, "beyond": 0.61}, "included_correction_for_periodic_images_eV": -0.01, "near_atoms_angstrom": {"In36": [0.24, -0.58, 1.06], "F271": [0.28, -0.76, -1.17], "O206": [1.62, 0.96, 0.9], "O245": [-1.69, -1.36, 0.95], "O243": [-0.49, 1.52, -1.82], "In33": [1.66, 1.31, -1.43], "F272": [-0.77, 0.74, 2.42], "O261": [0.76, -2.62, 0.46], "In17": [-1.5, -0.23, -2.35], "O242": [2.74, -0.58, -0.87], "Zn56": [0.74, 2.68, 1.11], "O224": [-1.18, 2.95, 0.8], "In37": [1.81, -2.42, -1.38], "O70": [0.63, -1.44, 2.98], "O64": [-1.53, -2.46, -2.07], "Zn43": [-1.91, -0.9, 2.96], "O95": [-3.37, -0.55, -1.43], "O237": [1.66, 3.34, -0.56], "O131": [-0.47, -1.0, -4.04], "In39": [1.76, -3.06, 2.26], "O247": [1.9, 1.32, -3.58], "O85": [-3.38, 0.4, 2.58], "In6": [-2.96, 2.38, 1.95], "O100": [2.4, -1.72, -3.31], "In31": [1.28, -0.16, 4.44], "O127": [3.94, 1.88, -1.57], "O203": [0.96, -3.97, -2.44], "O238": [-2.89, 0.46, -3.86], "O112": [0.22, 1.64, 4.87], "O68": [3.94, -3.28, -1.13], "O110": [-0.6, -5.28, -0.25], "In21": [0.9, 5.1, -1.52], "O67": [0.63, 4.16, -3.47], "O72": [2.44, -4.84, 0.97], "Ga2": [2.39, 5.01, 2.44], "Ga1": [4.11, -4.49, 0.29], "O265": [2.97, 5.05, -2.28]}}], "higher_forms_with_the_passivant": {"charge 0": {"HSE06": [{"eV_higher": 0.2, "net_spin_moment_mu_B": 0, "new_bonds_angstrom": {"In6–F272": 2.39, "Ga11–O264": 2.08, "In17–F271": 2.14, "In36–F271": 2.1, "In36–F272": 2.23, "In37–O68": 2.14, "In38–O224": 2.13, "Zn43–F272": 2.11, "Zn44–O104": 2.16, "Zn57–O127": 2.11, "O134–Al171": 2.02}, "broken_bonds_angstrom": {"In36–O224": 3.77, "Zn44–O264": 2.74, "Zn57–O68": 3.23, "O134–Al179": 2.57}}], "r²SCAN": [{"eV_higher": 0.04, "net_spin_moment_mu_B": 0, "new_bonds_angstrom": {"In6–F272": 2.37, "Ga11–O264": 2.1, "In17–F271": 2.15, "In36–F271": 2.11, "In36–F272": 2.23, "In37–O68": 2.15, "In38–O224": 2.14, "Zn43–F272": 2.15, "Zn44–O104": 2.18, "Zn57–O127": 2.1, "O134–Al171": 2.04}, "broken_bonds_angstrom": {"Ga18–O129": 2.65, "In36–O224": 3.77, "Zn44–O264": 2.67, "Zn57–O68": 3.22, "O134–Al179": 2.54, "Al165–O222": 2.58}}, {"eV_higher": 0.19, "net_spin_moment_mu_B": 0, "new_bonds_angstrom": {"Ga11–O264": 1.95, "Ga16–O198": 2.18, "In17–F271": 2.19, "In23–O127": 2.32, "In31–O106": 2.48, "In33–O206": 2.34, "In33–O242": 2.24, "In34–O256": 2.37, "In36–F272": 2.14, "In37–O68": 2.32, "In37–F271": 2.21, "In38–O224": 2.13, "Zn43–O216": 2.13, "Zn43–F272": 2.0, "Zn44–O104": 2.04, "Zn48–O67": 2.06, "O134–Al171": 2.05}, "broken_bonds_angstrom": {"In21–O72": 3.04, "In26–O198": 3.32, "In31–O206": 3.65, "In33–O67": 3.67, "In34–O243": 3.5, "In36–O224": 3.88, "Zn43–O70": 3.25, "Zn43–O245": 3.75, "Zn44–O264": 3.02, "Zn48–O76": 2.69, "O134–Al179": 2.44}}, {"eV_higher": 0.23, "net_spin_moment_mu_B": 0, "new_bonds_angstrom": {"Ga1–O218": 2.12, "In6–O132": 2.48, "Ga11–O264": 2.09, "Ga16–O198": 2.17, "In17–F271": 2.2, "In23–O127": 2.31, "In26–O214": 2.34, "In30–O70": 2.39, "In31–O106": 2.36, "In31–F272": 2.25, "In33–O206": 2.25, "In33–O242": 2.29, "In34–O256": 2.35, "In36–F271": 2.27, "In36–F272": 2.19, "In37–O68": 2.33, "In37–F271": 2.26, "In38–O224": 2.17, "Zn43–O129": 2.15, "Zn43–F272": 2.09, "Zn44–O104": 2.14, "Zn48–O67": 2.05, "O134–Al171": 1.98}, "broken_bonds_angstrom": {"Ga18–O129": 2.81, "In21–O72": 3.1, "In26–O198": 3.36, "In31–O206": 3.7, "In33–O67": 3.65, "In34–O243": 3.47, "In36–O224": 3.66, "Zn43–O70": 4.07, "Zn44–O264": 2.76, "Zn48–O76": 2.72, "O134–Al179": 2.67}}, {"eV_higher": 0.62, "net_spin_moment_mu_B": 0, "new_bonds_angstrom": {"In6–F272": 2.32, "In17–F271": 2.13, "In33–O224": 2.21, "In36–F271": 2.34, "In36–F272": 2.22, "In37–F271": 2.27, "O134–Al171": 2.12}, "broken_bonds_angstrom": {"In6–O224": 3.75, "Ga18–O129": 2.65}}, {"eV_higher": 0.77, "net_spin_moment_mu_B": 0, "new_bonds_angstrom": {"In17–F271": 2.16, "In36–F271": 2.21, "In36–F272": 2.28, "Zn43–F272": 2.08, "O134–Al171": 2.05}, "broken_bonds_angstrom": {"Ga18–O129": 2.65}}, {"eV_higher": 0.89, "net_spin_moment_mu_B": 0, "new_bonds_angstrom": {"In17–F271": 2.1, "In33–F272": 2.04, "In36–F271": 2.31, "In36–F272": 2.13, "In37–F271": 2.23, "Zn56–F272": 2.21, "O134–Al171": 2.18}, "broken_bonds_angstrom": {"In17–O64": 2.74}}, {"eV_higher": 1.25, "net_spin_moment_mu_B": 0, "new_bonds_angstrom": {"Ga1–F272": 2.03, "In17–F271": 2.23, "In21–F272": 2.32, "In36–F271": 2.23, "In37–F271": 2.29, "In37–F272": 2.15}, "broken_bonds_angstrom": {"In21–O72": 2.82}}]}}, "charges_tried_and_not_held_with_the_passivant": {"r²SCAN": {"+2": "a hole lay in the stack's own filled states, wholly or in part"}}, "run_times": ["r²SCAN relaxation in our DFT code, 55 runs (269 to 271 atoms): 64 to 1,804 s each on 16 vCPUs (AMD EPYC, AMD EPYC 9755, Intel Xeon).", "search of the defect's forms with the learned potential PET-MAD, 6 runs (269 to 271 atoms): 292 to 885 s each on 16 vCPUs (AMD EPYC, Intel Xeon).", "r²SCAN single point with a search for lower states in our DFT code, 8 runs (269 to 271 atoms): 129 to 441 s each on 16 vCPUs (AMD EPYC).", "r²SCAN rough single points on the proposed forms in our DFT code, 13 runs (269 to 271 atoms): 83 to 291 s each on 16 vCPUs (AMD EPYC, Intel Xeon).", "relaxations with a learned potential, and not DFT, 10 runs (269 to 271 atoms): 8 to 19 s each on one shared H100.", "HSE06 relaxation in our DFT code, 3 runs (269 to 270 atoms): 17 to 47 s each on one H200.", "HSE06 single point with a search for lower states in our DFT code, 2 runs (270 to 271 atoms): 598 to 770 s each on 32 vCPUs (AMD EPYC).", "HSE06 relaxation in our DFT code (269 atoms): 18 s on one H100.", "HSE06 relaxation in our DFT code, 4 runs (269 to 271 atoms): 448 to 645 s each on 16 vCPUs (AMD EPYC).", "HSE06 single point with a search for lower states in our DFT code, 3 runs (269 to 271 atoms): 35 to 40 s each on one H200.", "HISS single point with a search for lower states in our DFT code, 2 runs (269 atoms): 52 to 64 s each on one H200.", "HISS single point with a search for lower states in our DFT code, 2 runs (270 to 271 atoms): 909 to 1,298 s each on 32 vCPUs (Intel Xeon).", "TASK single point with a search for lower states in our DFT code, 3 runs (269 to 270 atoms): 125 to 290 s each on 16 vCPUs (AMD EPYC).", "HSE06 relaxation in our DFT code, 2 runs (271 atoms): 673 to 1,050 s each on 32 vCPUs (AMD EPYC, Intel Xeon)."]}